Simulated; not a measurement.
{"formula": "Mg3NbPd12", "space_group": "P4/mmm", "property": "electric field gradients and quadrupole couplings", "method": {"name": "r²SCAN", "program": "our DFT code", "known_error": "In our tests on 74 crystals, 83 quadrupole couplings of various elements lay typically 10% from the measured ones, and within 25% four times in five, though small ones can be far off."}, "notes": ["The gradients are for atoms at rest. Vzz is the tensor's principal value of largest size. A coupling is the size of eQVzz/h, for the isotope's tabulated quadrupole moment Q (Stone, IAEA, INDC(NDS)-0833, 2021). A site's number counts its element's sites in the structure's order."], "caution": "Some of these results are doubtful; see the notes after them.", "structure": {"cell": {"a": 3.93, "c": 15.763}, "sites": [["Mg", "1a", 0, 0, 0], ["Mg", "2g", 0, 0, 0.2483], ["Nb", "1b", 0, 0, 0.5], ["Pd", "1c", 0.5, 0.5, 0], ["Pd", "1d", 0.5, 0.5, 0.5], ["Pd", "2h", 0.5, 0.5, 0.2517], ["Pd", "4i", 0, 0.5, 0.125], ["Pd", "4i", 0, 0.5, 0.3785]], "relaxed_in": "r²SCAN", "starting_structure": "a calculated one from the Alexandria database"}, "values": {"sites": {"Mg1": {"Vzz_1e21_V_per_m2": 0.06, "asymmetry": 0.0, "isotope": "25Mg", "quadrupole_coupling_size_MHz": 0.285, "highest_NQR_line_MHz": 0.086}, "Mg2": {"Vzz_1e21_V_per_m2": 0.16, "asymmetry": 0.0, "isotope": "25Mg", "quadrupole_coupling_size_MHz": 0.778, "highest_NQR_line_MHz": 0.233}, "Nb": {"Vzz_1e21_V_per_m2": -0.33, "asymmetry": 0.0, "Vzz_axis": "along c", "isotope": "93Nb", "quadrupole_coupling_size_MHz": 2.58, "highest_NQR_line_MHz": 0.431}, "Pd1": {"Vzz_1e21_V_per_m2": -3.34, "asymmetry": 0.0, "isotope": "105Pd", "quadrupole_coupling_size_MHz": 53.3, "highest_NQR_line_MHz": 16.0}, "Pd2": {"Vzz_1e21_V_per_m2": -8.9, "asymmetry": 0.0, "isotope": "105Pd", "quadrupole_coupling_size_MHz": 142, "highest_NQR_line_MHz": 42.6}, "Pd3": {"Vzz_1e21_V_per_m2": -3.76, "asymmetry": 0.0, "isotope": "105Pd", "quadrupole_coupling_size_MHz": 60.0, "highest_NQR_line_MHz": 18.0}, "Pd4": {"Vzz_1e21_V_per_m2": -3.16, "asymmetry": 0.82, "isotope": "105Pd", "quadrupole_coupling_size_MHz": 50.5, "highest_NQR_line_MHz": 13.8}, "Pd5": {"Vzz_1e21_V_per_m2": -7.29, "asymmetry": 0.05, "isotope": "105Pd", "quadrupole_coupling_size_MHz": 116, "highest_NQR_line_MHz": 34.9}}}, "ground_state": {"method": "r²SCAN", "program": "our DFT code", "energy_above_hull_meV_per_atom": 18, "magnetic_order": "none"}, "notes_on_the_results": {"notes": ["By Löwdin's projections, Nb's d orbitals hold 4.04 electrons, and dxy + dx²−y² − (dxz + dyz)/2 − dz² is 0.00, with z along the axis of Vzz. These counts move charge from anions to cations, so they compare only between sites with like neighbours, and to about 0.03 electron. A positive imbalance makes Vzz more positive, but uneven p orbitals, which aren't counted, often outweigh it.", "The gradient at Pd1, Pd2, Pd3, Pd4 and Pd5 is what is left of large parts that cancel. In our repeats of gradients over 0.3 × 10²¹ V/m² that passed our other checks, our DFT code's and VASP's sizes differed by over a quarter at 3 of 36 sites of Pd and 12 of 55 of Pt.", "At Mg1, Mg2, Pd1, Pd2, Pd3, Pd4 and Pd5, a coarser mesh of k-points may change the gradient by up to a quarter, or by 0.04 × 10²¹ V/m² where it is small.", "Where the asymmetry is near 1, Vzz's sign and axis say little."]}, "run_times": {"this_property": ["Our DFT code, r²SCAN single point with electric field gradients (16 atoms, 768 k-points): 28 s on 16 vCPUs (Intel Xeon).", "Our DFT code, r²SCAN single point with electric field gradients (16 atoms, 392 k-points): 33 s on 4 vCPUs (Intel Xeon).", "Our DFT code, r²SCAN single point (16 atoms, 864 k-points): 51 s on 16 vCPUs (Intel Xeon).", "Together these used 23 vCPU-minutes."]}}